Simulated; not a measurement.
{"formula": "V6WFe5", "space_group": "Immm", "property": "plasma frequency and Fermi velocity", "method": {"name": "r²SCAN", "program": "The DFT code and BoltzTraP2 26.3.1", "known_error": "In our tests on 28 metals, its plasma frequencies missed the measured ones by 13% in the median and were mostly too high, most of all in the magnets Fe and FeSn, at 1.7 and 2.6 times the measured."}, "notes": ["BoltzTraP2 interpolated the bands from 12926 irreducible k-points. The sums over the Fermi surface are at 300 K, without spin–orbit coupling. The plasma frequency is Drude's, unscreened. All electrons are taken to have one mean free path λ, which isn't calculated. Correlations that make electrons heavier are left out.", "These are the figures of the magnetic order that is given, and can change much with that order.", "The remaining notes are on the crystal's structure and ground state.", "r²SCAN puts the magnetic metals Cr, Fe and Co too low in energy beside many of their compounds, so one that has been made can seem unstable, most of all where that element is among its competing phases.", "r²SCAN can give a metal moments that are too large, or that the real one lacks, and can choose the wrong order."], "values": {"plasma_frequency_eV": 3.78, "rms_fermi_velocity_1e5_m_per_s": 3.02, "resistivity_times_mean_free_path_1e-16_ohm_m2": 11.3, "lowest_plasma_frequency_eV": 3.64, "highest_plasma_frequency_eV": 3.93, "resistivity_times_mean_free_path_along_best_axis_1e-16_ohm_m2": 10.5, "resistivity_times_mean_free_path_along_worst_axis_1e-16_ohm_m2": 12.1, "spin_polarisation_of_current_percent": 9}, "structure": {"cell": {"a": 4.194, "b": 5.919, "c": 12.575}, "sites": [["V", "4g", 0, 0.2549, 0], ["V", "8l", 0, 0.2475, 0.3313], ["W", "2b", 0, 0.5, 0.5], ["Fe", "2c", 0.5, 0.5, 0], ["Fe", "4i", 0, 0, 0.1676], ["Fe", "4j", 0.5, 0, 0.3322]], "relaxed_in": "r²SCAN", "starting_structure": "a calculated one from the Alexandria database"}, "ground_state": {"method": "r²SCAN", "program": "dft", "energy_above_hull_meV_per_atom": 63, "magnetic_order": "ferrimagnetic"}, "notes_on_the_results": {"notes": ["The plasma frequency is 3.93 eV along b, 3.75 along a and 3.64 along c, with a root mean square of 3.78.", "The resistivity times λ is 10.5 × 10⁻¹⁶ Ω m² along b, 11.3 along a and 12.1 along c, with a harmonic mean of 11.3.", "The mean plasma frequency is 2.79 eV for the majority spin and 2.55 eV for the minority spin, which add in squares. In these sums the two spins have 0.52 and 0.26 states per eV and atom, with root-mean-square velocities of 2.73 and 3.52 × 10⁵ m/s. With one relaxation time, the current's spin polarisation is 9%, in favour of the majority spin."]}, "run_times": {"this_property": ["r²SCAN single point with band energies, 52 runs (12 atoms, 560 k-points, spin-polarised): from 20 s (bands at 93 k-points) to 61 s (bands at 446 k-points) on 16 vCPUs, summing to 36 min.", "BoltzTraP2, band interpolation and Boltzmann transport, 4 runs (12 atoms, 22 bands): from 14 s (93 irreducible k-points) to 30 s (1,513 irreducible k-points) on 4 vCPUs (AMD EPYC), summing to 78 s.", "BoltzTraP2, band interpolation and Boltzmann transport, 2 runs (12 atoms, 22 bands): 87 s (4,232 irreducible k-points) and 11 min (12,926 irreducible k-points) on 32 vCPUs.", "Together these used 16 vCPU-hours."]}}